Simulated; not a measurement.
{"fragment": "SiH2I2", "formula": "SiH2I2", "face": "tetragonal MoSi₂(112)", "about": "Part of a network of reactions for the thermal atomic layer deposition of MoSi2 on itself. The slab was cut from the crystal at rev-vdW-DF2's lattice (a = 3.215, c = 7.867 Å), and is 8.3 Å thick, with its lowest 57% of atoms held and Si outermost. In rev-vdW-DF2 it had the lowest surface energy of 19 endings of 9 low-index faces that aren't polar, each in its smallest cell, at chemical potentials midway between those of the film's equilibria with its two neighbouring solids. In rev-vdW-DF2's tests of this slab with Cl, CO and an adatom, a finer k-mesh than the energies' moved an energy of adsorption by up to 0.02 eV (1.8%), a wider cell (where the site was the same) by 0.03 eV (2.3%), and more held layers by 0.09 eV (7.4%), where the percentages are of those energies' mean size. Its outer atoms shift off their symmetric places, in patterns that lie within 0.02 eV a cell of one another. The film is taken to be this form of the crystal, though it may grow in another, or be amorphous.", "method": "Plane-wave PAW DFT. rev-vdW-DF2 made the structures and vibrations, from starts that learned potentials proposed, and r²SCAN+rVV10, optB88-vdW and RPBE are single points on those structures. optB88-vdW is close kin to rev-vdW-DF2, so their agreement shows little, and RPBE has no dispersion, so it binds large fragments too weakly. A star marks what is adsorbed. Each fragment is alone in its cell on a clean face, where a film that grows is crowded and rough. Energies are electronic, with no zero-point energy unless they say so. The slab is Mo24Si60, with its lowest 48 atoms held, in a cell of 1.24 nm² by 27.5 Å, with a dipole correction. Its k-mesh is 2×2 shifted for structures and 3×3 for energies, which are extrapolated from a Gaussian smearing of 0.2 eV. Each energy had a search for lower electronic states. rev-vdW-DF2's also tested for a magnet, and the other methods have spin only where it found one. Free molecules and solids were relaxed in rev-vdW-DF2 too, in cells and meshes of their own, and each method has one cutoff for them and the slab. Atoms count as bonded within 1.22 times the sum of their covalent radii plus 0.1 Å, and hollows of different stacking aren't told apart. Wavenumbers are with the slab held still, so by the reduced mass the stretch of a bond to one of its atoms is too low, by up to about half where that atom is much the lighter.", "search": "The learned potential PET-MAD relaxed 112 starts, which were made by bringing the free molecule down onto the face, so a form that lies behind a barrier isn't among them. It then tried 64 changes to the lowest. Another learned potential relaxed 144 more starts. DFT relaxed 5 of the proposed structures.", "known_errors": ["Against 9 binding energies of H, O and small molecules on Ru, Rh and Ir, derived from measurements, the mean absolute error was 0.33 eV (29% of the mean size) in rev-vdW-DF2, 0.49 (43%) in r²SCAN+rVV10, 0.33 (29%) in optB88-vdW and 0.29 (25%) in RPBE. In rev-vdW-DF2, all of them were too strong. RPBE's error is mostly that of NH₃ and two alkanes, which it binds too weakly or not at all. In rev-vdW-DF2, 7 differences between them of over 0.2 eV (0.61 on average) were 25% off, and 100% had the right sign. So rev-vdW-DF2 missed our pass mark (0.2 eV and 25%, with differences under 50% off and 85% right in sign). Trends between faces are barely tested. No measured case had a halogen, a precursor or a large ligand, or was on Mo or a compound.", "A random 75 early fragments were searched again, about three times as hard and from another seed. In rev-vdW-DF2 that found a state over 0.1 eV lower (3% of a mean formation energy) in 6 of them, by at most 0.8 eV. The larger ones among them had had about 50 to 65 starts on PET-MAD, where later ones have 112."], "adsorption_energy_eV": {"reaction": "SiH2I2(g) → SiH2I2*", "rev-vdW-DF2": -0.64, "r²SCAN+rVV10": -0.65, "optB88-vdW": -0.71, "RPBE": 0.17, "range": "0.88 eV, 162% of their mean size (0.07 eV without RPBE)", "signs": "differ, but only by RPBE's"}, "formation_energy_eV": {"reaction": "2 HI(g) + SiH4(g) → SiH2I2* + 2 H2(g)", "rev-vdW-DF2": -1.97, "r²SCAN+rVV10": -2.05, "optB88-vdW": -2.07, "RPBE": -1.06, "range": "1.01 eV, 57% of their mean size (0.10 eV without RPBE)", "signs": "agree"}, "desorption": {"about": "Whole, by detailed balance with an ideal gas, assuming that every collision sticks with no barrier, on 15 sites a nm². It may react sooner. The adsorbate's atoms vibrate harmonically on a rigid slab, with imaginary modes and those under 50 cm⁻¹ raised to that, which understates the entropy of what is loosely bound.", "°C": [200, 300, 400], "rev-vdW-DF2_zero_point_change_on_adsorbing_eV": 0.01, "free_energy_of_adsorption_at_10_Pa_eV": {"rev-vdW-DF2": [0.65, 0.91, 1.16], "r²SCAN+rVV10": [0.64, 0.89, 1.15], "optB88-vdW": [0.58, 0.84, 1.09]}, "log10_rate_constant_per_s": {"rev-vdW-DF2": [10.6, 11.6, 12.3], "r²SCAN+rVV10": [10.5, 11.5, 12.2], "optB88-vdW": [9.9, 11.0, 11.7], "range": [0.7, 0.6, 0.6]}, "unbound_at_this_structure_or_too_weakly_bound_for_a_rate_in": ["RPBE"]}, "in_rev-vdW-DF2": {"bonded": "no bond to the slab", "bonds_to_the_slab_Å": "none, and the nearest contact is 2.81 Å", "own_bonds_Å": {"I1–Si2": 2.47, "Si2–H3": 1.49, "Si2–H4": 1.49, "Si2–I5": 2.46}, "bader_charge_e": 0.06, "bader_charges_e": {"I1": -0.47, "Si2": 2.24, "H3": -0.62, "H4": -0.62, "I5": -0.48}, "work_function_eV": {"clean": 4.58, "with_it": 4.14}, "largest_move_of_a_slab_atom_Å": 0.09, "wavenumbers_cm-1": "9 13 20 31 33 77 93 300 360 445 621 728 844 2137 2187", "poses_and_their_eV_above_it_on_the_structures_mesh": [["no bond to the slab", 0.0], ["no bond to the slab", 0.02]], "structure_Å": "I1 0.00 0.00 3.24; Si2 0.18 2.46 3.08; H3 -0.59 3.03 4.21; H4 -0.33 2.86 1.74; I5 2.51 3.21 3.29"}, "run_times": ["a search for a fragment's poses with the learned potential PET-MAD (89 atoms): 543 s on 16 vCPUs (AMD EPYC).", "relaxations with a learned potential, and not DFT (89 atoms): 6 s on one shared H100.", "rev-vdW-DF2 relaxation of a slab, 6 runs (84 to 89 atoms): 23 to 221 s each on 16 vCPUs (AMD EPYC).", "rev-vdW-DF2 single point on a slab, with a search for lower electronic states, 3 runs (84 to 89 atoms): 18 to 435 s each on 16 vCPUs (AMD EPYC).", "r²SCAN+rVV10 single point on a slab, with a search for lower electronic states, 2 runs (84 to 89 atoms): 123 to 160 s each on 16 vCPUs (AMD EPYC).", "optB88-vdW single point on a slab, with a search for lower electronic states, 2 runs (84 to 89 atoms): 34 to 47 s each on 16 vCPUs (AMD EPYC).", "RPBE single point on a slab, with a search for lower electronic states, 2 runs (84 to 89 atoms): 23 to 40 s each on 16 vCPUs (AMD EPYC).", "rev-vdW-DF2 force constants of an adsorbate by finite differences in the DFT code (89 atoms): 710 s on 16 vCPUs (AMD EPYC)."]}